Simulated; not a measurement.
{"formula": "U6Fe16Si7C", "space_group": "Fm-3m", "property": "Bader charges", "method": {"name": "r²SCAN, with Bader's analysis of the density", "program": "our DFT code", "known_error": "In our tests on over 100 crystals, our DFT code's and VASP's mean charges of an element differed by 0.01 e in the median, and by about 0.3 e at most, in perchlorates, where our DFT code's match a calculation with all the electrons."}, "notes": ["Sites are numbered by element in the order of the structure's list, and are given only where an element's atoms differ by 0.05 e or more.", "A Bader charge is not an oxidation state: in a salt it's usually smaller, and in an alloy it also counts how the atoms share the space.", "Our own script averages the atoms' charges, and gives any maximum of the density on a bond between two like atoms of a non-metal or metalloid to those atoms.", "Electrons between the atoms, as in an electride, count as an atom's unless the density has a maximum there.", "The values leave out spin–orbit coupling.", "The remaining notes are on the crystal's structure and ground state.", "r²SCAN puts the magnetic metals Cr, Fe and Co too low in energy beside many of their compounds, so one that has been made can seem unstable, most of all where that element is among its competing phases.", "A partly filled 5f shell has several states in r²SCAN, and a calculation can end in one that is up to 0.1 eV per atom above the lowest, with another gap and another ranking of the magnetic orders. In our tests, r²SCAN's volumes for metals with moments on uranium ran from 4% too small to 7% too large.", "DFT can miss strong correlation in the 5f bands of uranium, so the real states at the Fermi level may be quite different.", "r²SCAN can give a metal moments that are too large, or that the real one lacks, and can choose the wrong order."], "caution": "The crystal's structure or ground state is in some doubt; see the notes after the results.", "values": {"mean_charges_e": {"U": 1.25, "Fe": -0.1, "Si": -0.61, "C": -1.68}, "charges_of_unlike_sites_e": {"Fe1": -0.03, "Fe2": -0.17, "Si1": -0.66, "Si2": -0.6}, "mean_basin_volumes_Å3": {"U": 18.9, "Fe": 12.0, "Si": 14.9, "C": 12.8}}, "structure": {"cell": {"a": 11.907}, "sites": [["U", "24e", 0.289, 0, 0], ["Fe", "32f", 0.1237, 0.1237, 0.1237], ["Fe", "32f", 0.3254, 0.3254, 0.3254], ["Si", "4a", 0, 0, 0], ["Si", "24d", 0, 0.25, 0.25], ["C", "4b", 0.5, 0.5, 0.5]], "relaxed_in": "r²SCAN", "starting_structure": "a calculated one from the Materials Project"}, "ground_state": {"method": "r²SCAN", "program": "our DFT code", "energy_above_hull_meV_per_atom": 50, "magnetic_order": "ferrimagnetic"}, "notes_on_the_results": {"notes": ["The remaining notes are on the crystal's structure and ground state.", "The ground state's moments on uranium are the spins alone, without the orbital moments that spin–orbit coupling brings. The real moments on uranium, and their order, may be quite different, and in many such metals they vanish.", "Spin–orbit coupling takes the ground state's density of states at the Fermi level from 0.87 to 1.06 per eV per atom. So large a change may come from a sharp peak, and is then unreliable."]}, "run_times": {"this_property": ["Our DFT code, r²SCAN single point with Bader charges (30 atoms, 6×6×6 k-mesh, spin-polarised): 5.6 min on 16 vCPUs (AMD EPYC)."]}}